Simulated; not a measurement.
{"formula": "Cu2CdSnSe2S2", "space_group": "Fmm2", "property": "point defect", "of": {"defect": "Se vacancy"}, "method": {"name": "HSE06 supercell at one k-point, with the atoms held where r²SCAN left them after a search in PBEsol, and corrected for its size", "program": "VASP 6.6.1, with our DFT code for the band gap and the permittivities, and pydefect 0.10.1 for the correction", "known_error": "Seven anion vacancies' levels were 0.5 eV from measured ones on average."}, "notes": ["The remaining notes are on the crystal's structure and ground state.", "r²SCAN puts Cu's and Ag's filled d levels too high, so such a compound's gap is typically 0.6 to 1.1 eV too narrow, and can close."], "caution": "Some of these results are doubtful; see the notes after them.", "values": {"host_band_gap_eV": 0.86, "stable_charges": [0], "further_charges_may_be_stable": true, "transition_levels": []}, "structure": {"cell": {"a": 8.08, "b": 8.071, "c": 11.194}, "sites": [["Cu", "8b", 0.25, 0.25, 0], ["Cd", "4a", 0, 0, 0.2282], ["Sn", "4a", 0, 0, 0.7345], ["Se", "8d", 0.2464, 0, 0.8776], ["S", "8c", 0, 0.2393, 0.5976]], "relaxed_in": "r²SCAN", "starting_structure": "a calculated one from the Open Quantum Materials Database"}, "ground_state": {"method": "r²SCAN", "program": "our DFT code", "energy_above_hull_meV_per_atom": 20, "magnetic_order": "none"}, "notes_on_the_results": {"notes": ["Charges from +2 to 0 were calculated, in a supercell of 48 atoms whose images lie 10.6 Å apart. There, at one mean-value k-point, away from Γ, VASP relaxed six defect structures with PBEsol, and then, with r²SCAN, the best at each charge that the defect held. A relaxation stops, often at its first step in the second functional, once it is predicted to gain under 4 meV more in the first or 8 meV in the second, and that gain is counted. One that runs out of steps may have up to 50 meV left. The size correction (after Kumagai and Oba) uses a static permittivity of 12.5 to 12.8 by axis, from our DFT code's perturbation theory with r²SCAN. That functional gives this crystal a direct gap of only 0.19 eV, so the permittivity is a rough one, from a coarse k-mesh that avoids the points of high symmetry.", "VASP then ran HSE06 on one of the defect's structures and on the perfect cell, with the atoms held. Those are the states that were stable in r²SCAN or might become so, and the hybrid hasn't tested any other charge. The valence-band top is the perfect cell's highest level, moved by r²SCAN's step from its k-point to the true top, and the gap of 0.9 eV is HSE06's by our DFT code. These values leave out spin–orbit coupling, which narrows the ground state's gap by 0.02 eV.", "The defect is neutral at every Fermi level, with no level found in the gap. No positive state was found to be stable in the gap. No negative state was found to be stable in the gap.", "Counting from the valence-band top, the study from r²SCAN's energies, in the same gap, has no level in the gap.", "At a charge of 0, its 2 nearest Cu (at first 2.44 Å away) move about 0.55 Å outwards, its nearest Sn (at first 2.56 Å away) moves about 0.45 Å inwards, and its nearest Cd (at first 2.64 Å away) moves about 0.3 Å inwards.", "No run was made at a negative charge, since the search stops where PBEsol shows no level of the defect's own for more electrons, so such a state isn't ruled out."]}, "run_times": {"this_property": ["Our DFT code, r²SCAN single point (8 atoms, 4×4×4 k-mesh): 8 s on 4 vCPUs (AMD EPYC).", "Our DFT code, HSE06 single point with band energies, 2 runs (8 atoms, 75 k-points): 71 s (bands at 2 k-points) and 96 s (bands at 4 k-points) on 16 vCPUs (AMD EPYC).", "Our DFT code, HSE06 single point (8 atoms, 75 k-points): 55 s on 16 vCPUs (AMD EPYC).", "Our DFT code, r²SCAN single point with band energies (8 atoms, 5×5×5 k-mesh, bands at 4 k-points): 13 s on 4 vCPUs (AMD EPYC).", "Our DFT code, r²SCAN DFPT permittivity and Born charges with their ground state (8 atoms, 4×4×4 k-mesh): 3.3 min on 16 vCPUs (AMD EPYC).", "Our DFT code, r²SCAN DFPT Γ-point phonons with their ground state (8 atoms, 4×4×4 k-mesh): 11 min on 16 vCPUs (AMD EPYC).", "pydefect, finite-size charge corrections, 3 runs: 2 to 3 s each on 4 vCPUs (AMD EPYC), summing to 7 s.", "Its runs, timed or not, include those on the perfect crystal, and the semilocal search for the defect's structures."]}}